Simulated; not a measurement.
{"formula": "YAc(CN2)3", "space_group": "R3", "property": "band gap", "method": {"name": "HSE06, without phonons or spin–orbit coupling, but for the values that name the coupling", "program": "dft", "known_error": "In our tests on crystals other than halides to which it gave 4 to 6 eV, HSE06 missed 14 measured band gaps by 0.4 eV on average, nearly always too narrow, and 28 edges of absorption by as much, either way."}, "notes": ["HSE06's band edges were sought on its k-mesh, at points where the ground state's bands lie at or near their edges, and where its own levels pointed to a narrower gap. So a place that symmetry doesn't fix is usually taken from those bands, and is only rough.", "The change that spin–orbit coupling makes to the gap is from HSE06 made self-consistent with it.", "Coordinates of k are in the reciprocal axes of the conventional cell."], "structure": {"cell": {"a": 6.756, "c": 14.963}, "sites": [["Y", "3a", 0, 0, 0], ["Ac", "3a", 0, 0, 0.3639], ["C", "9b", 0.1042, 0.3624, 0.8396], ["N", "9b", 0.0019, 0.4975, 0.5799], ["N", "9b", 0.0153, 0.2844, 0.0991]], "relaxed_in": "r²SCAN", "starting_structure": "a calculated one from the Alexandria database"}, "values": {"band_gap_eV": 4.95, "gap_type": "indirect", "valence_top_at": "near k = (0.13, 0.28, 0.47)", "conduction_bottom_at": "Γ", "least_direct_gap_eV": 5.13, "least_direct_gap_at": "near k = (0.16, −0.1, 0.23)", "band_gap_with_spin_orbit_eV": 4.93, "least_direct_gap_with_spin_orbit_eV": 5.08}, "ground_state": {"method": "r²SCAN", "program": "dft", "energy_above_hull_meV_per_atom": 58, "band_gap_eV": 4.18, "band_gap_with_spin_orbit_eV": 4.16, "magnetic_order": "none"}, "run_times": {"this_property": ["HSE06 single point with band energies, 2 runs (11 atoms, 3×3×3 k-mesh): 13 s (bands at 2 k-points) and 33 s (bands at 5 k-points) on 16 vCPUs.", "HSE06+SOC single point with band energies (11 atoms, 3×3×3 k-mesh, bands at 2 k-points): 3.6 min on 32 vCPUs (Intel Xeon).", "Together these used 2.1 vCPU-hours."]}}